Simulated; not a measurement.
{"reaction": "TaF4(NiPr2) → TaF4 + NiPr2", "what": "Loss of NiPr2 from (diisopropylamido)tetrafluorotantalum as a radical, in the gas", "ligands": {"NiPr2": "diisopropylamido"}, "about": "Each species is calculated as one uncharged molecule in vacuum, in its lowest form found, whatever its form in a real solid, liquid or vapour. Molecules are chosen to fill series, and some have never been made.", "series": ["Loss of X from TaF4X as a radical, in the gas"], "method": {"program": "The DFT code, in Gaussian basis sets, with all electrons and scalar relativity (X2C).", "structures": "Shapes, conformers and spins were searched with the learned potential OrbMol-v2. The lowest few of each spin were then relaxed in PBE0-D3(BJ), which also gave the harmonic vibrations. That used x2c-TZVPPall on C and H, and the energies' basis on other atoms.", "energies": "Single points on those structures, each with a search for lower electronic states, in x2c-TZVPPall (quadruple zeta from K on) with added diffuse functions, and with no counterpoise correction. Open shells are unrestricted, and so is a singlet where that lowers it. Each species has the spin that is lowest in ωB97M-V, which is the main method. ωB97M(2) is a double hybrid. Its second-order term can fail badly for a partly filled d shell, above all in the first row.", "CCSD(T)": "On restricted Hartree–Fock orbitals, in x2c-TZVPPall, plus MP2's change on going to x2c-QZVPPall with added diffuse functions. Hf to Hg instead have cc-pwCVTZ-PP and cc-pwCVQZ-PP, with core potentials. The valence is correlated, with any shells just under it, and the rest is frozen. It isn't extrapolated to a complete basis.", "thermal_terms": "An ideal gas at 1 bar, of rigid rotors with PBE0-D3(BJ)'s unscaled harmonic vibrations. The entropy of modes under about 100 cm⁻¹ is damped by Grimme's formula. Only one conformer counts, so entropies and free energies of floppy molecules are rough. All the methods share these terms, and the spin–orbit shift.", "charges_and_bond_orders": "Intrinsic charges and spin populations come from the DFT code's own form of intrinsic atomic orbitals, and bond orders are Wiberg–Mayer indices in similar orbitals.", "spin_orbit_coupling": "Its shift is that of self-consistent two-component PBE0, in a triple-zeta basis with spin–orbit core potentials on heavy atoms. A light degenerate radical has its first-order lowering instead, and a free F, Cl or Br atom has its hydride's shift plus that lowering (an atom's from the DFT code's built-in PBE atom)."}, "check_against_measurements": "This reaction counts as unchecked, as the check had too few cases like it. On 30 measured transition metals' bond enthalpies (nearly all to F, Cl or methyl, and none of them to Zr or Hf), ωB97M-V is off by a mean of 18 kJ/mol (4.8%), and passes the marks that were set beforehand.", "check_of_the_search": "Of 139 random reactions that were searched again, with 2.5 times the effort and other random starts, 0 of 263 species and 2 of 32 saddles came out over 4 kJ/mol lower. The largest fall in a barrier was 41 kJ/mol (13%). The reaction enthalpies moved by a mean of 0.1 kJ/mol (0.04%). That leaves out 1 whose repeat hadn't ended.", "products_less_reactants": {"enthalpy_at_298_K_kJ_per_mol": {"ωB97M-V": 355.1, "PBE0-D3(BJ)": 346.3, "r²SCAN-D4": 342.2, "ωB97M(2)": 371.0, "CCSD(T)": 369.6}, "agreement": "The 5 values agree on its sign. They span 29 kJ/mol, or 8% of ωB97M-V's.", "its_parts_kJ_per_mol": {"ωB97M-V electronic energy": 367.0, "spin–orbit shift": -0.7, "PBE0-D3(BJ) zero-point energy": -12.2, "heating to 298 K": 1.1}, "PBE0-D3(BJ)_entropy_at_298_K_J_per_mol_K": 196, "ωB97M-V_Gibbs_energy_at_1_bar_kJ_per_mol": {"298 K": 297, "500 K": 255, "700 K": 214}, "D3(BJ)_dispersion's_part_of_PBE0's_value_kJ_per_mol": 23.7}, "the_broken_bond_in_PBE0-D3(BJ)": {"ligand": "NiPr2", "distances_Å": {"Ta–N": 1.914}, "bond_order": 1.18, "relaxed_force_constant_N_per_m": 438, "ligand's_intrinsic_charge_e": -0.1, "ligand's_Bader_charge_e": -0.34, "electronic_energy_to_part_the_unrelaxed_fragments_kJ_per_mol": 447, "their_relaxation_afterwards_kJ_per_mol": {"the rest": -68, "the ligand": -21}}, "ceilings_on_the_rate": {"method": "A rough ceiling, as no path was searched: the equilibrium constant, times the rate at which the two products would rejoin if every collision of hard spheres 5 Å across did so, and at most kT/h. A barrier to rejoining, a change of spin or the need to line up makes the real rate lower, perhaps by powers of ten. It's the forward rate alone, in the high-pressure limit, so a small molecule at a reactor's pressure can be far slower, and a surface far faster. The rates aren't checked against measurements, and an error of 10 kJ/mol changes one 8-fold at 300 °C. The methods share their entropies, whose error can be tenfold too, and isn't in the spread.", "200 °C": {"log10_of_the_rate_per_s": {"ωB97M-V": -19.1, "PBE0-D3(BJ)": -18.1, "r²SCAN-D4": -17.7, "ωB97M(2)": -20.9, "CCSD(T)": -20.7}, "spread_across_methods_in_powers_of_ten": 3.2, "in_ωB97M-V": {"set_by": "the products' parting", "ΔH_kJ_per_mol": 353, "log10_of_the_prefactor_of_exp(−ΔH/RT)_per_s": 19.9}}, "300 °C": {"log10_of_the_rate_per_s": {"ωB97M-V": -12.3, "PBE0-D3(BJ)": -11.5, "r²SCAN-D4": -11.1, "ωB97M(2)": -13.7, "CCSD(T)": -13.6}, "spread_across_methods_in_powers_of_ten": 2.6, "in_ωB97M-V": {"set_by": "the products' parting", "ΔH_kJ_per_mol": 352, "log10_of_the_prefactor_of_exp(−ΔH/RT)_per_s": 19.8}}, "400 °C": {"log10_of_the_rate_per_s": {"ωB97M-V": -7.5, "PBE0-D3(BJ)": -6.8, "r²SCAN-D4": -6.5, "ωB97M(2)": -8.7, "CCSD(T)": -8.6}, "spread_across_methods_in_powers_of_ten": 2.2, "in_ωB97M-V": {"set_by": "the products' parting", "ΔH_kJ_per_mol": 351, "log10_of_the_prefactor_of_exp(−ΔH/RT)_per_s": 19.7}}}, "species": [{"species": "TaF4(NiPr2)", "name": "(diisopropylamido)tetrafluorotantalum", "formula": "C6H14F4NTa", "spin": "singlet", "starts_relaxed": {"by the learned potential": 32, "by DFT, until clearly higher": 2}, "in_PBE0-D3(BJ)": {"bonds_to_the_centre": [{"ligand": "F", "count": 2, "distances_Å": {"Ta–F": 1.874}, "bond_order": 0.79, "relaxed_force_constant_N_per_m": 386, "ligand's_intrinsic_charge_e": -0.48}, {"ligand": "F", "count": 2, "distances_Å": {"Ta–F": 1.885}, "bond_order": 0.77, "relaxed_force_constant_N_per_m": 374, "ligand's_intrinsic_charge_e": -0.49}, {"ligand": "NiPr2", "count": 1, "distances_Å": {"Ta–N": 1.914}, "bond_order": 1.18, "relaxed_force_constant_N_per_m": 438, "ligand's_intrinsic_charge_e": -0.1}], "angles_degrees": {"F–Ta–F": [85, 86, 87, 88, 141, 158], "F–Ta–N": [101, 108, 111]}, "centre's_charge_e": {"intrinsic": 2.06, "Bader": 3.09}, "dipole_moment_D": 4.95, "highest_filled_level_eV": -7.76, "orbital_gap_eV": 6.15, "zero_point_energy_kJ_per_mol": 536.5, "entropy_at_298_K_J_per_mol_K": 534, "strongest_harmonic_infrared_bands_[cm⁻¹,km/mol]": [[634, 208], [658, 181], [690, 110], [981, 58], [1202, 76]], "atoms_Å": "Ta 0.000 0.000 0.000; F -1.351 -1.050 0.765; F 1.647 0.786 0.430; F 0.917 -1.632 -0.219; F -0.789 1.467 0.892; C -1.934 -1.415 -2.436; C -0.834 -0.479 -2.906; C 0.341 -1.253 -3.483; N -0.404 0.423 -1.823; C -0.270 1.863 -2.137; C -1.631 2.502 -2.362; C 0.697 2.116 -3.282; H -2.290 -2.019 -3.272; H -1.570 -2.102 -1.668; H -2.778 -0.860 -2.025; H -1.251 0.161 -3.688; H 0.775 -1.909 -2.727; H 1.123 -0.586 -3.844; H 0.006 -1.871 -4.319; H 0.163 2.337 -1.247; H -2.132 2.079 -3.235; H -1.517 3.574 -2.532; H -2.270 2.359 -1.490; H 1.675 1.682 -3.071; H 0.326 1.703 -4.221; H 0.823 3.191 -3.420"}}, {"species": "TaF4", "name": "tantalum tetrafluoride", "formula": "F4Ta", "spin": "doublet", "⟨S²⟩_in_ωB97M-V": 0.751, "starts_relaxed": {"by the learned potential": 16, "by DFT, until clearly higher": 5}, "in_PBE0-D3(BJ)": {"bonds_to_the_centre": [{"ligand": "F", "count": 4, "distances_Å": {"Ta–F": 1.857}, "bond_order": 0.85, "relaxed_force_constant_N_per_m": 473, "ligand's_intrinsic_charge_e": -0.47}], "angles_degrees": {"F–Ta–F": [97, 140]}, "centre's_charge_e": {"intrinsic": 1.87, "Bader": 2.7}, "centre's_intrinsic_spin_population": 0.96, "dipole_moment_D": 0.0, "highest_filled_level_eV": -6.6, "orbital_gap_eV": 3.92, "zero_point_energy_kJ_per_mol": 21.7, "entropy_at_298_K_J_per_mol_K": 340, "strongest_harmonic_infrared_bands_[cm⁻¹,km/mol]": [[161, 44], [672, 56], [682, 401]], "atoms_Å": "Ta 0.000 0.000 0.000; F 0.083 1.720 -0.693; F -1.391 0.309 1.191; F 1.829 -0.321 0.011; F -0.521 -1.708 -0.510"}}, {"species": "NiPr2", "name": "diisopropylaminyl radical", "formula": "C6H14N", "smiles": "CC(C)[N]C(C)C", "spin": "doublet", "⟨S²⟩_in_ωB97M-V": 0.754}], "run_times": ["search over shapes, conformers and spins, with the learned potential OrbMol-v2, 3 runs (5 to 26 atoms): 16 to 350 s each on 4 vCPUs (AMD EPYC).", "PBE0-D3(BJ) relaxations and vibrations, in the DFT code (26 atoms): 480 s on 16 vCPUs (AMD EPYC).", "single points in four functionals, with PBE0's charges and bond orders, in the DFT code (26 atoms): 194 s on 16 vCPUs (AMD EPYC).", "PBE0-D3(BJ) relaxations and vibrations, in the DFT code (5 atoms): 732 s on 4 vCPUs (AMD EPYC).", "single points in four functionals, with PBE0's charges and bond orders, in the DFT code (5 atoms): 60 s on 4 vCPUs (AMD EPYC).", "PBE0-D3(BJ) relaxations and vibrations, in the DFT code (21 atoms): 71 s on 8 vCPUs (AMD EPYC).", "single points in four functionals, with PBE0's charges and bond orders, in the DFT code (21 atoms): 65 s on 8 vCPUs (AMD EPYC).", "PBE0 single points without and with spin–orbit coupling, in the DFT code, 2 runs (21 to 26 atoms): 29 to 93 s each on 8 vCPUs (AMD EPYC).", "CCSD(T) in a triple-zeta basis, and MP2 in a quadruple-zeta one, in the DFT code (26 atoms): 61 s on one H200.", "PBE0 single points without and with spin–orbit coupling, in the DFT code (5 atoms): 18 s on 4 vCPUs (AMD EPYC).", "CCSD(T) in a triple-zeta basis, and MP2 in a quadruple-zeta one, in the DFT code (5 atoms): 168 s on 8 vCPUs (AMD EPYC).", "CCSD(T) in a triple-zeta basis, and MP2 in a quadruple-zeta one, in the DFT code, in which at least one calculation stopped for want of memory (21 atoms): 104 s on 16 vCPUs (AMD EPYC).", "CCSD(T) in a triple-zeta basis, and MP2 in a quadruple-zeta one, in the DFT code (21 atoms): 586 s on 32 vCPUs (AMD EPYC).", "PBE0-D3(BJ) single points of the two unrelaxed fragments, in the DFT code (5 atoms): 11 s on 8 vCPUs (AMD EPYC)."]}